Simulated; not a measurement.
{"formula": "In5Ga7", "space_group": "P1", "property": "relaxed structure and formation energy", "method": {"name": "r²SCAN", "program": "dft", "known_error": "On alloys and other crystals with few anions or none in our tests, it missed measured formation enthalpies by 0.05 eV per atom and volumes by 1.5% on average. Its competing phases and elements may have used any of our builds. Put on one zero, their energies agreed within 0.13 meV per atom in nine of ten, but about one magnetic run in fifty ended in another state."}, "notes": ["DFT took every step of the relaxation. No distortion of lower symmetry was looked for, except any that an order of spins or orbitals brings, so the crystal may be unstable against one.", "The hull is built from a list of measured and predicted phases of these elements, in the same method. Most of those were relaxed by a learned potential and then loosely by DFT, which in a few left the potential's cell as it was.", "The states at the Fermi level are averaged over about 0.1 eV.", "A label such as In1 counts that element's sites, in the structure's order.", "The formation energy is relative to tetragonal In and α-Ga."], "caution": "Some of these results are doubtful; see the notes after them.", "values": {"formation_energy_eV_per_atom": 0.056, "energy_above_hull_meV_per_atom": 64, "cohesive_energy_eV_per_atom": 2.6, "band_gap_eV": 0.0, "states_at_fermi_level_per_eV_per_atom": 0.35, "unenhanced_sommerfeld_coefficient_mJ_per_K2_per_mol_of_atoms": 0.82, "density_g_per_cm3": 6.64, "volume_Å3_per_atom": 22.14, "magnetic_order": "none", "dimensions_of_bonding": 3, "is_polar": true, "nearest_neighbours_Å": {"Ga–Ga": 2.58, "In–Ga": 2.82}, "neighbours": {"In1": "4 Ga at 2.83 to 3.14 Å and 5 In at 3.10 to 3.37 Å", "In2": "4 Ga at 2.87 to 3.25 Å and 4 In at 3.13 to 3.50 Å", "In3": "6 Ga at 2.85 to 3.27 Å and 2 In at 3.28 and 3.30 Å", "In4": "4 Ga at 2.86 to 3.09 Å and 4 In at 3.10 to 3.36 Å", "In5": "6 Ga at 2.82 to 2.94 Å and 3 In (1 at 3.13, 1 at 3.37 and 1 at 3.50 Å)", "Ga1": "7 Ga (6 at 2.67 to 2.76 and 1 at 3.30 Å) and 1 In at 3.10 Å", "Ga2": "4 Ga (1 at 2.58, 2 at 2.72 and 1 at 2.74 Å) and 3 In (1 at 2.88, 1 at 2.94 and 1 at 2.97 Å)", "Ga3": "5 Ga (3 at 2.67 to 2.80 and 2 at 3.30 to 3.31 Å) and 4 In at 2.83 to 2.95 Å", "Ga4": "6 Ga at 2.66 to 2.81 Å and 2 In at 2.86 and 3.09 Å", "Ga5": "4 Ga at 2.67 to 2.81 Å and 4 In at 2.87 to 3.14 Å", "Ga6": "4 Ga (3 at 2.58 to 2.72 and 1 at 3.31 Å) and 4 In (3 at 2.84 to 2.91 and 1 at 3.27 Å)", "Ga7": "2 Ga at 2.66 and 2.80 Å and 6 In at 2.82 to 3.25 Å"}, "lowest_mixture_of_other_formulas": [{"formula": "Ga", "share_of_atoms": 0.583}, {"formula": "In", "space_group": "Cmce", "share_of_atoms": 0.417, "formation_energy_eV_per_atom": -0.019, "lies_below_the_elements_reference": true, "structure_is_by_analogy": true}], "energy_above_that_mixture_meV_per_atom": 64, "lower_form_from_a_second_start": {"space_group": "P1", "cell": {"a": 4.371, "b": 8.266, "c": 8.744, "alpha": 115.25, "beta": 102.26, "gamma": 98.01}, "sites": [["In", "1a", 0, 0, 0], ["In", "1a", 0.056, 0.589, 0.217], ["In", "1a", 0.3519, 0.3272, 0.9655], ["In", "1a", 0.602, 0.9126, 0.2388], ["In", "1a", 0.7214, 0.7632, 0.5223], ["Ga", "1a", -0.2489, 0.3048, 0.6817], ["Ga", "1a", 0.1386, 0.102, 0.5736], ["Ga", "1a", 0.1419, 0.6471, 0.7694], ["Ga", "1a", 0.3069, 0.2311, 0.3646], ["Ga", "1a", 0.6866, 0.6231, 0.9214], ["Ga", "1a", 0.4147, -0.0428, 0.764], ["Ga", "1a", 0.8826, 0.4162, 0.4224]]}}, "structure": {"cell": {"a": 4.255, "b": 8.684, "c": 8.59, "alpha": 118.66, "beta": 101.36, "gamma": 96.02}, "sites": [["In", "1a", 0, 0, 0], ["In", "1a", 0.23, 0.8426, 0.2605], ["In", "1a", 0.4334, 0.3821, 1.0886], ["In", "1a", 0.7216, 1.2017, 0.3331], ["In", "1a", 0.7622, 0.7991, 0.5353], ["Ga", "1a", -0.0126, 0.4515, 0.8083], ["Ga", "1a", 0.1383, 0.1308, 0.6019], ["Ga", "1a", 0.3382, 0.7767, 0.7596], ["Ga", "1a", 0.4114, 0.4285, 0.5971], ["Ga", "1a", 0.6069, 0.6627, 0.9819], ["Ga", "1a", 0.7013, 0.1553, 0.8004], ["Ga", "1a", 1.1242, 0.5388, 0.3761]], "relaxed_in": "r²SCAN", "before_relaxation": {"source": "a calculated one from the Alexandria database", "space_group": "P1", "cell": {"a": 4.919, "b": 7.901, "c": 8.223, "alpha": 115.13, "beta": 104.16, "gamma": 96.19}, "sites": [["In", "1a", 0, 0, 0], ["In", "1a", 0.0796, 0.5705, 0.1881], ["In", "1a", 0.4227, 0.2976, 0.9577], ["In", "1a", 0.5395, 0.8901, 0.197], ["In", "1a", 0.7213, 0.6926, 0.4968], ["Ga", "1a", 0.0942, 0.4861, 0.7054], ["Ga", "1a", 0.1486, 0.0025, 0.486], ["Ga", "1a", 0.364, 0.8486, 0.7421], ["Ga", "1a", 0.4179, 0.3083, 0.4558], ["Ga", "1a", 0.6771, 0.5924, 0.8585], ["Ga", "1a", 0.7673, 0.1529, 0.6907], ["Ga", "1a", 0.8494, 0.2921, 0.3061]]}}, "notes_on_the_results": {"notes": ["The crystal's relaxation moved far from the starting structure.", "Started from a learned potential's guess instead, DFT relaxes the crystal into another form, with space group P1 and 22.47 Å³ per atom, which is 8 meV per atom lower.", "Neighbours in that form: In1 has 5 Ga at 2.79 to 3.00 Å and 3 In (1 at 3.08, 1 at 3.22 and 1 at 3.36 Å). In2 has 2 Ga at 2.88 and 2.89 Å and 6 In at 3.02 to 3.51 Å. In3 has 5 Ga at 2.88 to 3.28 Å and 3 In (1 at 3.02, 1 at 3.08 and 1 at 3.19 Å). In4 has 4 Ga (3 at 2.93 to 2.98 and 1 at 3.39 Å) and 5 In at 3.19 to 3.51 Å. In5 has 5 Ga at 2.78 to 3.09 Å and 3 In (1 at 3.15, 1 at 3.19 and 1 at 3.21 Å). Ga1 has 6 Ga at 2.59 to 2.92 Å and 2 In at 3.13 and 3.28 Å. Ga2 has 4 Ga at 2.59 to 2.68 Å and 3 In (1 at 2.92, 1 at 2.94 and 1 at 2.97 Å). Ga3 has 5 Ga at 2.55 to 2.79 Å and 2 In at 3.00 and 3.09 Å. Ga4 has 4 Ga at 2.56 to 2.79 Å and 3 In (1 at 2.81, 1 at 2.98 and 1 at 3.39 Å). Ga5 has 3 Ga (1 at 2.55, 1 at 2.65 and 1 at 2.67 Å) and 4 In at 2.88 to 2.94 Å. Ga6 has 2 Ga at 2.63 and 2.70 Å and 5 In at 2.78 to 3.04 Å. Ga7 has 4 Ga at 2.56 to 2.92 Å and 2 In at 2.86 and 2.88 Å.", "The other values and the later notes are of the crystal, and not of that form.", "Another structure of this formula, one from Alexandria in space group P1 too but with its atoms arranged differently, lies 11 meV per atom below the crystal. That structure has a formation energy of 0.044 eV per atom and 22.5 Å³ per atom, and is listed with 12 atoms in its primitive cell. On its own mesh of k-points, that structure's gap is zero in r²SCAN.", "No moments survive from a start with parallel spins."]}, "run_times": {"relaxation_and_ground_state": ["The learned potential PET-MAD, first guess at the structure, which DFT may not use (12 atoms): 28 s on 4 vCPUs (AMD EPYC).", "r²SCAN single point, 7 runs (12 atoms): from 11 s (128 k-points, light settings) to 29 s (420 k-points) on 16 vCPUs (AMD EPYC), summing to 2.2 min.", "r²SCAN single point (12 atoms, 45 k-points, spin-polarised): 42 s on 4 vCPUs (AMD EPYC).", "r²SCAN relaxation, 7 runs (12 atoms): from 20 s (72 k-points, 6 steps) to 1.8 min (396 k-points, 9 steps) on 16 vCPUs (AMD EPYC), summing to 6.3 min.", "r²SCAN single point with band energies (12 atoms, 200 k-points, bands at 490 k-points): 54 s on 16 vCPUs (AMD EPYC).", "Together these used 2.6 vCPU-hours."]}}